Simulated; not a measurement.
{"formula": "KSn2Cl5", "space_group": "I4/mcm", "property": "Seebeck coefficient against doping and temperature", "of": {"carriers": "electrons"}, "method": {"name": "Boltzmann equation at a constant relaxation time, on r²SCAN's bands with spin–orbit coupling and without rVV10", "program": "The DFT code and BoltzTraP2 26.3.1", "known_error": "In our only tests with gaps over 1 eV in r²SCAN, on three oxides and TiCoSb, whose gaps reach 2.2 eV, it fell short of all 14 measured coefficients, typically by a third."}, "notes": ["BoltzTraP2 interpolated the bands from 162 k-points that symmetry leaves distinct, and misses further points near the edges by about 1 meV.", "Each mass is that of one parabolic band with as many electrons and the same conductivity or Seebeck coefficient.", "While one sign of carrier conducts, the coefficient depends on how the relaxation time changes with energy, and not on its length. The second set of values has scattering in proportion to the density of states, which in doped crystals missed measurements by more, nearly always falling short, and sometimes had the wrong sign.", "Doping only moves the Fermi level in the static crystal's bands, which is crude at 10²¹ per cm³. Phonon drag and polarons are left out, and whether the crystal can be so doped or so heated isn't calculated.", "The remaining notes are on the crystal's structure and ground state.", "The gap of a halide in r²SCAN+rVV10 is typically 25 to 35% too narrow, by our tests."], "caution": "Some of these results are doubtful; see the notes after them.", "structure": {"cell": {"a": 7.92, "c": 13.712}, "sites": [["K", "4a", 0, 0, 0.25], ["Sn", "8h", 0.1723, 0.6723, 0], ["Cl", "4c", 0, 0, 0], ["Cl", "16l", 0.168, 0.668, 0.3626]], "relaxed_in": "r²SCAN+rVV10", "starting_structure": "a calculated one from the Materials Project"}, "values": {"net_doping_per_cm3": [1e+18, 1e+19, 1e+20, 1e+21], "seebeck_coefficient_microvolt_per_K": {"300 K": [-512, -314, -126, -61], "600 K": [-599, -402, -212, -102], "900 K": [-670, -473, -281, -132]}, "seebeck_coefficient_with_scattering_by_density_of_states_microvolt_per_K": {"300 K": [-478, -283, -100, 23], "600 K": [-548, -350, -155, -16], "900 K": [-599, -401, -206, -58]}, "seebeck_coefficient_by_axis_microvolt_per_K": {"a": {"300 K": [-512, -314, -126, -61], "600 K": [-599, -401, -212, -101], "900 K": [-670, -472, -281, -132]}, "c": {"300 K": [-453, -258, -103, -91], "600 K": [-630, -436, -274, -155], "900 K": [-749, -552, -365, -194]}}, "conductivity_over_relaxation_time_1e18_per_ohm_m_s": {"300 K": [0.049, 0.48, 4.5, 27], "600 K": [0.04, 0.4, 3.8, 26], "900 K": [0.033, 0.33, 3.1, 24]}, "conductivity_over_relaxation_time_by_axis_1e18_per_ohm_m_s": {"a": {"300 K": [0.073, 0.72, 6.7, 40], "600 K": [0.06, 0.6, 5.6, 39], "900 K": [0.049, 0.49, 4.7, 36]}, "c": {"300 K": [0.00043, 0.004, 0.024, 0.39], "600 K": [0.0003, 0.0029, 0.028, 0.37], "900 K": [0.00032, 0.0032, 0.032, 0.38]}}, "fermi_level_above_the_conduction_band_bottom_eV": {"300 K": [-0.09, -0.03, 0.05, 0.24], "600 K": [-0.24, -0.12, 0.01, 0.22], "900 K": [-0.42, -0.24, -0.05, 0.19]}, "conductivity_mass_in_electron_masses": {"300 K": [0.58, 0.58, 0.63, 1.0], "600 K": [0.7, 0.71, 0.75, 1.1], "900 K": [0.86, 0.86, 0.9, 1.2]}, "seebeck_mass_in_electron_masses": {"300 K": [1.2, 1.1, 1.0, 2.1], "600 K": [1.1, 1.1, 1.2, 1.8], "900 K": [1.3, 1.3, 1.4, 1.7]}, "highest_power_factor_over_relaxation_time_1e10_W_per_m_K2_s": {"300 K": 10, "600 K": 27, "900 K": 42}, "doping_at_that_power_factor_per_cm3": {"300 K": 1e+21, "600 K": 1e+21, "900 K": 1e+21}, "seebeck_coefficient_at_that_power_factor_microvolt_per_K": {"300 K": -61, "600 K": -102, "900 K": -132}, "with_a_coefficient_of_at_least_100_microvolt_per_K": {"highest_power_factor_over_relaxation_time_1e10_W_per_m_K2_s": {"300 K": 7.6}, "doping_at_that_power_factor_per_cm3": {"300 K": 6e+19}, "seebeck_coefficient_at_that_power_factor_microvolt_per_K": {"300 K": -167}}, "gap_of_these_bands_eV": 3.13}, "ground_state": {"method": "r²SCAN+rVV10", "program": "dft", "energy_above_hull_meV_per_atom": 0, "magnetic_order": "none"}, "notes_on_the_results": {"notes": ["The bands have a gap of 3.13 eV, against a gap of 3.18 eV without spin–orbit coupling.", "Within 0.3 eV of their bottom, the conduction bands have minima at the zone-boundary point k = (0, 0, 1) (one valley), at the zone-boundary point k = (0, 0, 1) (one valley, 0.29 eV higher) and at the zone-boundary point k = (0.5, 0.5, 0.5) (2 valleys, 0.29 eV higher). Here k is in the reciprocal axes of the conventional cell. Valleys with a barrier of under 15 meV between them count as one.", "The values without an axis are for grains of all orientations side by side. It can conduct under 5% as well along c as it does at best, so the coefficient there is of little use.", "The highest power factor is sought among the dopings of 10¹⁷ to 10²¹ per cm³ that give the coefficient the carriers' own sign, and leave the Fermi level within 0.5 eV of the gap. At 300, 600 and 900 K it is still rising at one of those limits. At 300 K its coefficient is under 100 μV/K in size, so the carriers' own conduction of heat would leave a poor thermoelectric."]}, "run_times": {"this_property": ["r²SCAN single point, 2 runs (16 atoms): 10 s (3×3×3 k-mesh) and 18 s (5×5×5 k-mesh) on 4 vCPUs (AMD EPYC).", "r²SCAN single point with band energies, 2 runs (16 atoms, 3×3×3 k-mesh): 6 s (bands at 32 k-points) and 11 s (bands at 42 k-points) on 16 vCPUs (AMD EPYC).", "r²SCAN+SOC single point with band energies, 3 runs (16 atoms, 3×3×3 k-mesh): from 24 s (bands at 18 k-points) to 90 s (bands at 110 k-points) on 16 vCPUs (Intel Xeon), summing to 2.6 min.", "BoltzTraP2, band interpolation and Boltzmann transport (16 atoms, 9 bands, 162 irreducible k-points): 3 s on 4 vCPUs (AMD EPYC).", "BoltzTraP2, band interpolation and search for valleys (16 atoms, 9 bands, 162 irreducible k-points): 1 s on 4 vCPUs (AMD EPYC).", "Together these used 48 vCPU-minutes."]}}